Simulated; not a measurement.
{"formula": "ZrPd2", "space_group": "I4/mmm", "property": "relaxed structure and formation energy", "method": {"name": "r²SCAN", "program": "dft", "known_error": "On alloys and other crystals with few anions or none in our tests, it missed measured formation enthalpies by 0.05 eV per atom and volumes by 1.5% on average."}, "notes": ["A learned potential took the relaxation's first steps, and DFT finished it. No distortion of lower symmetry was looked for, except any that an order of spins or orbitals brings, so the crystal may be unstable against one.", "The hull is built from a list of measured and predicted phases of these elements, in the same method. Most of those were relaxed by a learned potential and then loosely by DFT, which in a few left the potential's cell as it was.", "In our tests the cohesive energies of 22 transition metals missed by 0.4 eV per atom on average, and a compound carries its elements' errors in proportion.", "The states at the Fermi level are averaged over about 0.1 eV.", "Our list of phases has no other structure of this formula, so none was compared."], "structure": {"cell": {"a": 3.443, "c": 8.688}, "sites": [["Zr", "2a", 0, 0, 0], ["Pd", "4e", 0, 0, 0.3376]], "relaxed_in": "r²SCAN", "before_relaxation": {"source": "a calculated one from the Materials Project", "space_group": "I4/mmm", "cell": {"a": 3.451, "c": 8.67}, "sites": [["Zr", "2a", 0, 0, 0], ["Pd", "4e", 0, 0, 0.3376]]}}, "values": {"formation_energy_eV_per_atom": -0.785, "energy_above_hull_meV_per_atom": 12, "cohesive_energy_eV_per_atom": 5.42, "band_gap_eV": 0.0, "states_at_fermi_level_per_eV_per_atom": 0.58, "unenhanced_sommerfeld_coefficient_mJ_per_K2_per_mol_of_atoms": 1.36, "density_g_per_cm3": 9.8, "volume_Å3_per_atom": 17.17, "magnetic_order": "none", "dimensions_of_bonding": 3, "is_polar": false, "nearest_neighbours_Å": {"Zr–Pd": 2.81}, "neighbours": {"Zr": "10 Pd (8 at 2.81 and 2 at 2.93 Å) and 4 Zr at 3.44 Å", "Pd": "5 Zr (4 at 2.81 and 1 at 2.93 Å) and 5 Pd (1 at 2.82 and 4 at 2.87 Å)"}, "lowest_mixture_of_other_formulas": [{"formula": "Zr7Pd10", "space_group": "Cmce", "share_of_atoms": 0.515, "formation_energy_eV_per_atom": -0.75, "structure_is_by_analogy": true}, {"formula": "ZrPd3", "space_group": "P6_3/mmc", "share_of_atoms": 0.485, "formation_energy_eV_per_atom": -0.847, "structure_is_from": "the Materials Project"}], "energy_above_that_mixture_meV_per_atom": 12}, "notes_on_the_results": {"notes": ["The formation energy is relative to ω-Zr (lower in r²SCAN than its usual form) and fcc Pd (ferromagnetic in r²SCAN, unlike the real metal; the moments lower it by about 10 meV per atom).", "The relaxed crystal is itself among the listed phases, one from the Materials Project, and the Materials Project or the COD lists a sample in its space group.", "No lower state came from starting with parallel or opposed spins."]}, "run_times": {"relaxation_and_ground_state": ["r²SCAN single point, 8 runs: from 1 s (3 atoms, 600 k-points, light settings) to 21 s (3 atoms, 600 k-points, spin-polarised, light settings) on 4 vCPUs, summing to 77 s.", "r²SCAN relaxation, 2 runs (3 atoms, 5 steps): 9 s (864 k-points) and 64 s (4,000 k-points) on 4 vCPUs.", "r²SCAN single point with band energies (3 atoms, 864 k-points, bands at 348 k-points): 13 s on 4 vCPUs (Intel Xeon Platinum 8375C).", "Together these used 11 vCPU-minutes."]}}